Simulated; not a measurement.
{"formula": "Sc3MoO7", "space_group": "C222_1", "property": "surface energy and band edges", "of": {"face": "(1 1 0)", "terminations": ["O, with 2 O at 0.17 Å and 2 Sc at 0.73 Å beneath it as cut", "O, with 2 O at 1.35 Å beneath it as cut"]}, "method": {"name": "r²SCAN+U (U = 2.7 eV on Mo) on a slab, with HSE06 for the band edges that are marked so", "program": "dft", "known_error": "Magnets with a gap are untested, and on ten faces of other crystals ionisation energies were on average 0.8 eV too low in r²SCAN and 0.4 eV off in HSE06, and up to 1.7 and 1.1 too low. No slab in those tests had a U."}, "notes": ["Those differ slightly, which adds to the error of any difference between the runs, and can by itself fail a check.", "The slab was started in the crystal's magnetic order, and no other was tried at the face.", "The band edges are the crystal's own, and leave out the face's states in the gap, which either side may hold.", "The moments are sizes, for each element's outermost atoms, however deep those lie. Each is within a sphere whose radius is about 0.4 of its atom's shortest bond, so a change in that bond at the face changes the value by that alone.", "The cut parts a slightly buckled plane of atoms, and a face that ends in the whole plane can have very different values.", "The cut breaks 18.6 Sc–O (2.07 to 2.89 Å) and 2.3 Mo–O (2.00 Å) bonds per nm², for the two new faces together.", "The slab's two sides differ, so its energy and stress are their means, and any pair of numbers is in the order of the terminations.", "The slab is bare and stoichiometric. A learned potential (PET-OMat) chose its cut and starting positions, from which r²SCAN+U relaxed it, with its middle held. A reconstruction may have been missed.", "The remaining notes are on the crystal's structure and ground state.", "The gap in r²SCAN+U may be too narrow, but a U on Mo or W can also open a gap in a crystal that is really a metal.", "r²SCAN+U can choose the wrong magnetic order, or give one to a crystal that really has none.", "A U can give moments to a compound with one d electron that really has none, as it does the metal SrVO₃, and VO₂, whose ions really pair."], "caution": "Some of these results are doubtful; see the notes after them.", "structure": {"cell": {"a": 7.177, "b": 9.969, "c": 7.013}, "sites": [["Sc", "4a", 0.0437, 0, 0], ["Sc", "8c", 0.2298, 0.2653, 0.7571], ["Mo", "4a", 0.5055, 0, 0], ["O", "4b", 0, 0.1299, 0.25], ["O", "4b", 0, 0.5872, 0.25], ["O", "4b", 0, 0.8596, 0.25], ["O", "8c", 0.188, 0.3685, 0.0436], ["O", "8c", 0.2114, 0.3763, 0.4702]], "relaxed_in": "r²SCAN+U (U = 2.7 eV on Mo)", "starting_structure": "a calculated one from the Alexandria database", "slab": {"atoms": 66, "thickness_A": 17.5, "surface_cell": {"a": 6.14, "b": 7.01, "gamma": 90.0}}}, "values": {"mean_surface_energy_J_per_m2": 0.88, "ionisation_energy_eV": [5.68, 6.16], "electron_affinity_eV": [4.61, 5.09], "ionisation_energy_hse06_eV": [5.77, 6.24], "electron_affinity_hse06_eV": [4.49, 4.96], "filled_surface_states_above_valence_top_eV": 0.3, "mean_tensile_surface_stress_averaged_over_directions_N_per_m": 2.1, "outer_atoms_move_out_from_slab_middle_A": [{"O": -0.09}, {"O": -0.16}], "moment_within_spheres_of_topmost_atoms_μB": [{"Mo": 0.5}, {"Mo": 0.45}], "their_moment_within_spheres_in_the_crystal_μB": [{"Mo": 0.51}, {"Mo": 0.51}]}, "ground_state": {"method": "r²SCAN+U", "program": "dft", "energy_above_hull_meV_per_atom": 78, "magnetic_order": "ferromagnetic", "kind_of_order_is_decided_in_this_method": false}, "notes_on_the_results": {"notes": ["The surface energy isn't converged with thickness, or else the two slabs' spins or orbitals are in different states: a thinner slab gives 0.95 J/m².", "Relaxed in a learned potential, the crystal itself gains a little by distorting, which may have lowered this surface energy by up to 0.07 J/m².", "In HSE06 the crystal and the slab may have their open shells in different states, so its band edges are less sure.", "In the slab's middle, the orbitals that have a U started from the crystal's own filling. Near its faces they went on from a thinner slab's, which had started from that too. The free atoms were slightly shaken. Some or all of the outer Mo ions ended in another filling than the crystal's. The outer ions' other fillings weren't searched, and one may lie lower.", "The remaining notes are on the crystal's structure and ground state.", "The magnetic order is undecided, since the lowest states are too close to rank with confidence.", "The gap depends on the order: in r²SCAN+U and on the same k-points, another state, with opposed spins and no net moment, has a gap that is 0.27 eV wider."]}, "run_times": {"this_property": ["The learned potential PET-OMat, first guess at the structure, which DFT may not use (22 atoms): 14 s on 4 vCPUs (Intel Xeon).", "The learned potential PET-OMat, screening and relaxations of candidate slabs, 4 runs: from 4.0 min (at most 200 atoms, 2 faces) to 12 min (at most 96 atoms, 12 faces) on 16 vCPUs, summing to 28 min.", "r²SCAN+U relaxation in a fixed cell, 9 runs (spin-polarised): from 28 s (22 atoms, 54 k-points, 5 steps) to 6.3 min (88 atoms, 6 k-points, cell with vacuum, 15 steps) on 16 vCPUs (AMD EPYC), summing to 21 min.", "r²SCAN+U single point, 3 runs (22 atoms, spin-polarised): from 37 s (54 k-points) to 45 s (60 k-points) on 4 vCPUs (AMD EPYC), summing to 2.0 min.", "r²SCAN+U single point, 12 runs (spin-polarised): from 24 s (44 atoms, 36 k-points) to 3.6 min (88 atoms, 12 k-points, cell with vacuum) on 16 vCPUs, summing to 17 min.", "r²SCAN+U single point with band energies, 2 runs (66 atoms, bands at 20 k-points, spin-polarised, cell with vacuum): 2.0 min (16 k-points) and 2.6 min (20 k-points) on 16 vCPUs (AMD EPYC).", "r²SCAN+U single point with band energies (22 atoms, 32 k-points, bands at 1 k-point, spin-polarised): 23 s on 4 vCPUs (AMD EPYC).", "HSE06 single point with band energies (22 atoms, 32 k-points, bands at 1 k-point, spin-polarised): 92 s on 16 vCPUs (AMD EPYC).", "PBEsol+U single point, 2 runs (22 atoms, 8 k-points, spin-polarised): 9 to 10 s each on 4 vCPUs (Intel Xeon).", "PBEsol+U search for the lowest filling of the orbitals (22 atoms, 8 k-points, spin-polarised, light settings): 67 s on 4 vCPUs (Intel Xeon).", "HSE06 single point with band energies (22 atoms, 32 k-points, bands at 1 k-point, spin-polarised): 2.6 min on 16 vCPUs (AMD EPYC).", "HSE06 single point (44 atoms, 9 k-points, spin-polarised, cell with vacuum): 38 min on 16 vCPUs (AMD EPYC).", "r²SCAN+U single point, 2 runs (132 atoms, spin-polarised, cell with vacuum): 40 min (9 k-points) and 3.7 h (48 k-points) on 32 vCPUs.", "Together these used 171 vCPU-hours.", "These runs were for 4 cuts of its faces together."]}}